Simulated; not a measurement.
{"formula": "SrGaO(BO3)", "space_group": "Pbam", "property": "phonon spectrum", "method": {"name": "harmonic phonons by finite displacements in r²SCAN", "program": "Our DFT code for the forces and phonopy 4.13 for the interpolation, with our own scripts for the force constants and sums", "known_error": "In our tests of r²SCAN, 11 of 136 crystals with a measured structure had an imaginary mode, and in 7 crystals whose lowest mode was at 20i to 73i cm⁻¹, VASP's lay within 9 cm⁻¹ of it."}, "notes": ["The force constants are from frozen waves at 8 distinct wavevectors, on a superlattice that is at least 11 Å across.", "The LO–TO splitting is from Born charges and ε∞ found by perturbation theory in our DFT code with r²SCAN.", "The zone's boundary is listed only where a wave doubles the cell.", "The dispersion's lines are in the reciprocal axes of the conventional cell, and run from Γ up to the wave that doubles the primitive cell. A point with * is interpolated, which is least sure for the lowest branches, and can make a real mode imaginary. At ζ = 0 the longitudinal modes have their shift for that direction. Only the lowest and the highest modes are listed, and … stands for the rest.", "A negative frequency is an imaginary one.", "Wavevectors q are in the reciprocal axes of the conventional cell.", "The remaining notes are on the crystal's structure and ground state.", "The gap in r²SCAN is typically 20 to 30% too narrow, by our tests."], "caution": "Some of these results are doubtful; see the notes after them.", "values": {"has_imaginary_modes": true, "most_imaginary_frequency_cm-1": -30, "most_imaginary_at": "Γ", "highest_frequency_cm-1": 1367, "optical_frequencies_at_gamma_cm-1": [-30, 16, 30, 30, 36, 49, 54, 56, 66, 67, 67, 69, 74, 75, 78, 92, 97, 98, 99, 100, 102, 102, 105, 106, 108, 113, 115, 119, 120, 121, 123, 126, 127, 133, 141, 153, 154, 155, 156, 157, 160, 163, 166, 166, 167, 176, 178, 179, 182, 185, 186, 187, 194, 208, 209, 217, 218, 222, 226, 229, 231, 234, 234, 234, 234, 238, 238, 240, 243, 262, 269, 273, 280, 280, 286, 292, 294, 295, 297, 297, 301, 304, 311, 315, 316, 338, 344, 346, 346, 352, 353, 358, 362, 427, 435, 437, 439, 445, 446, 451, 470, 583, 590, 593, 593, 599, 602, 605, 610, 643, 644, 644, 647, 654, 655, 659, 663, 664, 664, 664, 664, 701, 702, 702, 703, 706, 706, 706, 707, 709, 711, 712, 714, 715, 716, 723, 723, 735, 735, 735, 736, 965, 966, 967, 970, 970, 971, 972, 973, 1227, 1229, 1230, 1232, 1268, 1272, 1277, 1281, 1287, 1290, 1304, 1316, 1336, 1336, 1350, 1365], "frequencies_at_zone_boundary_cm-1": {"q = (0, 1/2, 0)": [-20, -20, 21, 21, 24, 24, 38, 38, 57, 57, 58, 58, 68, 68, 74, 74, 79, 79, 83, 83, 91, 91, 99, 99, 103, 103, 108, 108, 114, 114, 119, 119, 122, 122, 129, 129, 141, 141, 155, 155, 156, 156, 160, 160, 162, 162, 170, 170, 176, 176, 186, 186, 186, 186, 189, 189, 209, 209, 217, 217, 224, 224, 231, 231, 234, 234, 236, 236, 239, 239, 242, 242, 266, 266, 275, 275, 287, 287, 295, 295, 297, 297, 301, 301, 308, 308, 316, 316, 340, 340, 349, 349, 350, 350, 361, 361, 436, 436, 441, 441, 448, 448, 470, 470, 587, 587, 594, 594, 599, 599, 616, 616, 644, 644, 646, 646, 655, 655, 664, 664, 664, 664, 664, 664, 701, 701, 702, 702, 706, 706, 707, 707, 711, 711, 715, 715, 716, 716, 723, 723, 735, 735, 735, 735, 966, 966, 970, 970, 971, 971, 972, 972, 1227, 1227, 1232, 1232, 1270, 1270, 1280, 1280, 1293, 1293, 1323, 1323, 1345, 1345, 1362, 1362], "q = (1/2, 0, 0)": [-17, -17, 22, 22, 39, 39, 47, 47, 57, 57, 58, 58, 62, 62, 83, 83, 83, 83, 92, 92, 94, 94, 99, 99, 100, 100, 107, 107, 113, 113, 118, 118, 125, 125, 135, 135, 137, 137, 151, 151, 153, 153, 154, 154, 163, 163, 167, 167, 174, 174, 181, 181, 187, 187, 194, 194, 208, 208, 222, 222, 224, 224, 229, 229, 230, 230, 235, 235, 237, 237, 248, 248, 261, 261, 280, 280, 289, 289, 290, 290, 294, 294, 297, 297, 311, 311, 322, 322, 340, 340, 348, 348, 351, 351, 360, 360, 431, 431, 437, 437, 451, 451, 460, 460, 588, 588, 597, 597, 599, 599, 625, 625, 644, 644, 646, 646, 656, 656, 664, 664, 664, 664, 664, 664, 702, 702, 702, 702, 706, 706, 706, 706, 708, 708, 715, 715, 720, 720, 725, 725, 735, 735, 735, 735, 966, 966, 967, 967, 971, 971, 974, 974, 1228, 1228, 1230, 1230, 1273, 1273, 1277, 1277, 1296, 1296, 1303, 1303, 1343, 1343, 1366, 1366], "q = (1/2, 1/2, 0)": [-15, -15, 26, 26, 36, 36, 40, 40, 45, 45, 58, 58, 74, 74, 79, 79, 92, 92, 96, 96, 96, 96, 100, 100, 104, 104, 105, 105, 113, 113, 117, 117, 118, 118, 130, 130, 135, 135, 153, 153, 155, 155, 159, 159, 162, 162, 167, 167, 170, 170, 181, 181, 190, 190, 191, 191, 208, 208, 222, 222, 225, 225, 229, 229, 234, 234, 236, 236, 237, 237, 248, 248, 258, 258, 281, 281, 288, 288, 292, 292, 294, 294, 299, 299, 310, 310, 322, 322, 341, 341, 346, 346, 352, 352, 360, 360, 433, 433, 441, 441, 448, 448, 459, 459, 591, 591, 591, 591, 602, 602, 624, 624, 645, 645, 646, 646, 655, 655, 664, 664, 664, 664, 664, 664, 702, 702, 702, 702, 706, 706, 706, 706, 708, 708, 715, 715, 720, 720, 724, 724, 735, 735, 735, 735, 966, 966, 967, 967, 971, 971, 974, 974, 1228, 1228, 1230, 1230, 1273, 1273, 1277, 1277, 1290, 1290, 1316, 1316, 1337, 1337, 1366, 1366], "q = (1/2, 0, 1/2)": [21, 21, 46, 46, 49, 49, 56, 56, 71, 71, 74, 74, 88, 88, 88, 88, 98, 98, 99, 99, 106, 106, 113, 113, 114, 114, 117, 117, 118, 118, 123, 123, 127, 127, 132, 132, 142, 142, 149, 149, 149, 149, 159, 159, 163, 163, 177, 177, 202, 202, 206, 206, 209, 209, 210, 210, 221, 221, 223, 223, 229, 229, 231, 231, 245, 245, 250, 250, 262, 262, 266, 266, 268, 268, 268, 268, 276, 276, 280, 280, 281, 281, 281, 281, 298, 298, 302, 302, 348, 348, 349, 349, 351, 351, 351, 351, 425, 425, 427, 427, 436, 436, 438, 438, 583, 583, 586, 586, 588, 588, 588, 588, 640, 640, 641, 641, 647, 647, 647, 647, 702, 702, 704, 704, 707, 707, 707, 707, 714, 714, 715, 715, 715, 715, 719, 719, 727, 727, 731, 731, 733, 733, 740, 740, 965, 965, 965, 965, 966, 966, 967, 967, 1264, 1264, 1264, 1264, 1274, 1274, 1288, 1288, 1304, 1304, 1307, 1307, 1332, 1332, 1336, 1336], "q = (1/2, 1/2, 1/2)": [21, 21, 44, 44, 54, 54, 61, 61, 69, 69, 72, 72, 83, 83, 86, 86, 95, 95, 101, 101, 107, 107, 112, 112, 112, 112, 120, 120, 123, 123, 127, 127, 128, 128, 132, 132, 141, 141, 142, 142, 153, 153, 159, 159, 168, 168, 171, 171, 201, 201, 207, 207, 209, 209, 210, 210, 224, 224, 225, 225, 227, 227, 231, 231, 244, 244, 245, 245, 265, 265, 266, 266, 270, 270, 273, 273, 273, 273, 274, 274, 280, 280, 284, 284, 298, 298, 302, 302, 348, 348, 350, 350, 350, 350, 351, 351, 425, 425, 428, 428, 436, 436, 438, 438, 583, 583, 587, 587, 588, 588, 588, 588, 640, 640, 641, 641, 647, 647, 647, 647, 702, 702, 704, 704, 707, 707, 707, 707, 715, 715, 715, 715, 716, 716, 717, 717, 728, 728, 731, 731, 733, 733, 740, 740, 965, 965, 965, 965, 966, 966, 967, 967, 1268, 1268, 1269, 1269, 1270, 1270, 1275, 1275, 1309, 1309, 1316, 1316, 1327, 1327, 1336, 1336], "q = (0, 0, 1/2)": [28, 38, 46, 51, 54, 62, 64, 65, 65, 71, 75, 80, 80, 86, 93, 94, 94, 95, 96, 97, 100, 101, 104, 105, 106, 114, 114, 114, 119, 121, 123, 124, 125, 126, 127, 140, 142, 142, 142, 145, 150, 154, 162, 163, 168, 175, 176, 177, 198, 202, 204, 206, 212, 212, 219, 221, 222, 222, 223, 223, 225, 226, 229, 236, 239, 243, 247, 254, 255, 256, 259, 263, 263, 265, 268, 270, 271, 273, 275, 286, 286, 288, 288, 289, 298, 299, 301, 301, 347, 348, 349, 349, 350, 351, 352, 352, 423, 423, 426, 428, 436, 437, 438, 439, 581, 583, 584, 585, 586, 587, 587, 591, 640, 640, 641, 641, 646, 646, 647, 648, 703, 703, 705, 706, 706, 707, 709, 709, 711, 711, 712, 713, 713, 715, 715, 716, 728, 728, 732, 733, 735, 736, 739, 745, 965, 965, 965, 966, 966, 966, 967, 967, 1258, 1259, 1264, 1266, 1270, 1271, 1302, 1303, 1303, 1307, 1309, 1316, 1319, 1320, 1331, 1348], "q = (0, 1/2, 1/2)": [46, 46, 48, 48, 52, 52, 62, 62, 67, 67, 80, 80, 88, 88, 89, 89, 90, 90, 97, 97, 97, 97, 105, 105, 112, 112, 116, 116, 120, 120, 122, 122, 127, 127, 138, 138, 139, 139, 144, 144, 153, 153, 162, 162, 171, 171, 178, 178, 200, 200, 203, 203, 210, 210, 218, 218, 224, 224, 226, 226, 227, 227, 231, 231, 243, 243, 249, 249, 256, 256, 261, 261, 264, 264, 264, 264, 278, 278, 281, 281, 286, 286, 288, 288, 300, 300, 300, 300, 348, 348, 349, 349, 351, 351, 351, 351, 423, 423, 428, 428, 436, 436, 438, 438, 582, 582, 585, 585, 586, 586, 589, 589, 640, 640, 641, 641, 646, 646, 647, 647, 704, 704, 704, 704, 707, 707, 710, 710, 711, 711, 712, 712, 715, 715, 716, 716, 726, 726, 733, 733, 735, 735, 743, 743, 965, 965, 966, 966, 966, 966, 967, 967, 1258, 1258, 1266, 1266, 1278, 1278, 1282, 1282, 1312, 1312, 1313, 1313, 1326, 1326, 1337, 1337]}, "dispersion_cm-1": {"(ζ, 0, 0)": {"ζ = 0": [-30, 0, 0, 0, 16, 30, 30, 36, 49, 54, 56, 66, 67, 67, 69, 74, 75, "…", 1315, 1336, 1350, 1364, 1365], "ζ = 1/4*": [-27, -7, 19, 22, 28, 38, 41, 42, 50, 54, 58, 65, 65, 67, 74, "…", 1309, 1341, 1346, 1364, 1366], "ζ = 1/2": [-17, -17, 22, 22, 39, 39, 47, 47, 57, 57, 58, 58, 62, 62, 83, 83, 83, 83, 92, 92, 94, 94, 99, 99, 100, 100, 107, 107, 113, 113, "…", 1277, 1277, 1296, 1296, 1303, 1303, 1343, 1343, 1366, 1366]}, "(0, ζ, 0)": {"ζ = 0": [-30, 0, 0, 0, 16, 30, 30, 36, 49, 54, 56, 66, 67, 67, 69, 74, 75, "…", 1311, 1336, 1336, 1350, 1359, 1365], "ζ = 1/4*": [-28, 5, 11, 12, 27, 30, 30, 37, 44, 52, 62, 67, 68, 69, 70, "…", 1330, 1341, 1349, 1360, 1364], "ζ = 1/2": [-20, -20, 21, 21, 24, 24, 38, 38, 57, 57, 58, 58, 68, 68, 74, 74, 79, 79, 83, 83, 91, 91, 99, 99, 103, 103, 108, 108, 114, 114, "…", 1280, 1280, 1293, 1293, 1323, 1323, 1345, 1345, 1362, 1362]}, "(0, 0, ζ)": {"ζ = 0": [0, 0, 0, 16, 30, 30, 36, 49, 54, 56, 62, 66, 67, 67, 69, 74, 75, "…", 1315, 1317, 1336, 1336, 1350, 1365], "ζ = 1/12*": [-14, 9, 27, 29, 30, 33, 43, 56, 58, 60, 63, 68, 69, 69, 71, 72, "…", 1316, 1335, 1336, 1349, 1363], "ζ = 1/4*": [22, 25, 37, 40, 47, 54, 55, 58, 66, 70, 74, 78, 81, 82, 82, "…", 1314, 1327, 1333, 1339, 1355], "ζ = 1/2": [28, 37, 46, 51, 54, 62, 64, 65, 65, 71, 75, 80, 80, 86, 93, "…", 1316, 1319, 1320, 1331, 1348]}}, "density_of_states": {"bin_width_cm-1": 100, "percent_of_modes": [13, 19, 19, 7, 5, 4, 7, 13, 0, 5, 0, 0, 5, 4], "percent_imaginary": 0.1}, "mean_frequency_cm-1": null, "zero_point_energy_meV_per_atom": null, "vibrational_entropy_J_per_K_mol_atoms": null, "isochoric_heat_capacity_J_per_K_mol_atoms": null}, "structure": {"cell": {"a": 9.036, "b": 15.44, "c": 5.912}, "sites": [["Sr", "4g", 0.0726, 0.121, 0], ["Sr", "4h", 0.2138, 0.9796, 0.5], ["Ga", "8i", 0.0379, 0.6536, 0.2493], ["B", "4g", 0.2063, 0.425, 0], ["B", "4h", 0.0178, 0.1873, 0.5], ["O", "4g", 0.1547, 0.6454, 0], ["O", "4g", 0.1614, 0.9674, 0], ["O", "4h", 0.0294, 0.0993, 0.5], ["O", "4h", 0.1229, 0.6078, 0.5], ["O", "8i", 0.0105, 0.2309, 0.2956], ["O", "8i", 0.1406, 0.4034, 0.2037]], "relaxed_in": "r²SCAN", "starting_structure": "a calculated one from the Materials Project"}, "ground_state": {"method": "r²SCAN", "program": "our DFT code", "energy_above_hull_meV_per_atom": 5, "magnetic_order": "none"}, "notes_on_the_results": {"notes": ["There are imaginary modes at 4 of the 8 wavevectors that were calculated. The lowest calculated mode is 30i cm⁻¹ at Γ. It has 54% of its kinetic energy on O, 25% on Ga and 19% on Sr. O moves furthest. So the crystal would distort at 0 K, unless zero-point motion prevents it. Heat can make such a structure stable, which harmonic phonons can't show.", "The optical frequencies at Γ are without the shift of the longitudinal modes, which takes none above the highest.", "The sums over the modes don't count as values, since they need every mode to be real. With every imaginary mode, which is 0.1% of all, taken as a real one of the same size, the sums over the zone give a mean frequency of 456 cm⁻¹, a zero-point energy of 84.9 meV per atom, and at 298 K an entropy of 20.5 and a heat capacity of 17.1 J/(K·mol of atoms). The lowest gap in the spectrum runs from 362 to 423 cm⁻¹.", "The remaining notes are on the crystal's structure and ground state.", "The crystal's relaxation began in space group P2_12_12 with 56 atoms in the primitive cell, and ended within 0.03 Å of the higher symmetry of space group Pbam.", "The crystal lies 5 meV per atom above another structure of this formula, a measured one (COD 1511162) in space group Pccn."]}, "run_times": {"this_property": ["Our DFT code, r²SCAN single point, 211 runs: from 15 s (56 atoms, 32 k-points) to 4.8 min (112 atoms, 16 k-points) on 16 vCPUs, summing to 5.2 h.", "Our DFT code, r²SCAN DFPT permittivity and Born charges with their ground state (56 atoms, 12 k-points, further k-points of its own for the field's response): 84 s on 16 vCPUs (Intel Xeon).", "phonopy, phonon spectrum and thermal properties from given force constants (56 atoms): 13 s on 4 vCPUs (AMD EPYC).", "phonopy, phonon density of states from given force constants (56 atoms): 4 s on 4 vCPUs (AMD EPYC).", "phonopy, phonon dispersion from given force constants (56 atoms): 3 s on 4 vCPUs (AMD EPYC).", "Together these used 84 vCPU-hours."]}}